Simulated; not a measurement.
{"material": "amorphous Nb₀.₉Al₀.₁O₂.₄ on 4H-SiC", "family": "amorphous insulators on GaN and silicon carbide", "design": {"channel": "4H-SiC", "host": "Nb", "guest": "Al", "share": 0.1, "nitrogen": 0}, "what": "one periodic stack of amorphous Nb₀.₉Al₀.₁O₂.₄ and 4H-SiC(0001), with two interfaces", "formula": "Al3Nb25C120H24O79Si120", "method": "Quenched from the melt with the learned potential PET-MAD, and partly relaxed in r²SCAN with the channel's inner planes held. The barriers use this stack's line-up, HSE06 edges for the channel, and dielectric-dependent PBE0 edges for the vibrating glass. The channel is two mirrored halves, whose backs are capped with hydrogen and face each other across a gap.", "check_against_measurements": {"summary": "Barriers for holes were compared with 18 photoemission values from three groups, mostly of simple oxides on GaN. A change of insulator within one group's values was 0.63 eV off, against 1.03 eV for predicting no change, but among the metal oxides alone it was hardly better than predicting no change. Barriers for electrons failed the same check (1.6 eV off, no better than no change), and oxynitrides, the interface's own dipole and the other properties are unchecked.", "properties": {"barrier for holes": {"bar": "missed, with an error in a change of 0.63 eV, where 0.5 was allowed and predicting no change gives 1.03", "least_change_taken_as_resolved": "0.65 eV"}}, "failed": {"barrier for electrons": "an error in a change of 1.63 eV, against a bar of 0.50 and 1.60 for predicting no change"}}, "known_limit": "Against 12 measured cases on GaN and SiC, ten of this method's conduction edges were within about 0.8 eV, as often high as low. MgO's was about 3 eV too low, and that of an oxide of Al and Ti 1.5 eV too high. So a change in the barrier for electrons between insulators was no better than predicting none.", "caveats": ["By our own rule, a cell is partly crystallised if its cations' strongest Bragg peak is over half a perfect crystal's. Glassy ones have 0.15 to 0.4 of it, and some lie between.", "The hybrid's gaps of these glasses can miss those of real films by about 2 eV either way. Silica's is 9.9 eV against a measured 8.9 (Afanas'ev and Stesmans, 2000), and MgO's barriers on GaN are 2.3 eV for holes and 0.1 for electrons, against a measured 1.2 and 2.8 (Supardan and colleagues, 2019)."], "quench_ps": 13.8, "partly_crystallised": false, "strongest_bragg_peak_of_the_cations": 0.325, "barriers_ev": {"electrons": -0.116, "holes": 2.337}, "r2scan_gap_at_one_k_point_ev": 1.888, "largest_force_left_ev_angstrom": 0.106, "structure_from_learned_potential": {"lattice_angstrom": [[9.228, 5.328, 0.0], [-9.228, 5.328, 0.0], [0.0, 0.0, 46.737]], "sites_fractional": [["Si", 0.0012, 0.5027, 0.5859], ["Si", 0.1695, 0.8428, 0.5882], ["Si", 0.9975, 0.0036, 0.5861], ["Si", 0.1647, 0.3345, 0.5856], ["Si", 0.3346, 0.6713, 0.5877], ["Si", 0.3297, 0.1692, 0.5843], ["Si", 0.4957, 0.4988, 0.5871], ["Si", 0.6611, 0.8328, 0.5875], ["Si", 0.4945, 0.0068, 0.5878], ["Si", 0.6722, 0.3354, 0.5876], ["Si", 0.8336, 0.6698, 0.5868], ["Si", 0.8335, 0.1699, 0.5856], ["C", 0.1677, 0.6724, 0.5746], ["C", 0.3311, 0.0035, 0.5719], ["C", 0.1633, 0.1685, 0.5717], ["C", 0.332, 0.5029, 0.5731], ["C", 0.4982, 0.8387, 0.5739], ["C", 0.5028, 0.3355, 0.5737], ["C", 0.6645, 0.6669, 0.5739], ["C", 0.8291, 0.9998, 0.5733], ["C", 0.6657, 0.1678, 0.5733], ["C", 0.8345, 0.5038, 0.5731], ["C", 0.9998, 0.8366, 0.5739], ["C", 0.9998, 0.3361, 0.5722], ["Si", 0.1672, 0.6681, 0.5333], ["Si", 0.3329, 0.0001, 0.5323], ["Si", 0.1658, 0.1667, 0.532], ["Si", 0.3332, 0.5008, 0.5327], ["Si", 0.4997, 0.8346, 0.5332], ["Si", 0.5011, 0.3339, 0.5329], ["Si", 0.6661, 0.6666, 0.533], ["Si", 0.8321, 0.9996, 0.5327], ["Si", 0.666, 0.1665, 0.5329], ["Si", 0.8333, 0.5005, 0.5327], ["Si", 0.0003, 0.8339, 0.533], ["Si", 0.0, 0.3338, 0.5322], ["C", 0.1667, 0.5, 0.5191], ["C", 0.3333, 0.8333, 0.5191], ["C", 0.1667, 1.0, 0.5191], ["C", 0.3333, 0.3333, 0.5191], ["C", 0.5, 0.6667, 0.5191], ["C", 0.5, 0.1667, 0.5191], ["C", 0.6667, 0.5, 0.5191], ["C", 0.8333, 0.8333, 0.5191], ["C", 0.6667, 1.0, 0.5191], ["C", 0.8333, 0.3333, 0.5191], ["C", 0.0, 0.6667, 0.5191], ["C", 0.0, 0.1667, 0.5191], ["Si", 0.1667, 0.5, 0.4786], ["Si", 0.3333, 0.8333, 0.4786], ["Si", 0.1667, 1.0, 0.4786], ["Si", 0.3333, 0.3333, 0.4786], ["Si", 0.5, 0.6667, 0.4786], ["Si", 0.5, 0.1667, 0.4786], ["Si", 0.6667, 0.5, 0.4786], ["Si", 0.8333, 0.8333, 0.4786], ["Si", 0.6667, 1.0, 0.4786], ["Si", 0.8333, 0.3333, 0.4786], ["Si", 0.0, 0.6667, 0.4786], ["Si", 0.0, 0.1667, 0.4786], ["C", 0.1667, 0.6667, 0.4651], ["C", 0.3333, 0.0, 0.4651], ["C", 0.1667, 0.1667, 0.4651], ["C", 0.3333, 0.5, 0.4651], ["C", 0.5, 0.8333, 0.4651], ["C", 0.5, 0.3333, 0.4651], ["C", 0.6667, 0.6667, 0.4651], ["C", 0.8333, 0.0, 0.4651], ["C", 0.6667, 0.1667, 0.4651], ["C", 0.8333, 0.5, 0.4651], ["C", 0.0, 0.8333, 0.4651], ["C", 0.0, 0.3333, 0.4651], ["Si", 0.1667, 0.6667, 0.4247], ["Si", 0.3333, 0.0, 0.4247], ["Si", 0.1667, 0.1667, 0.4247], ["Si", 0.3333, 0.5, 0.4247], ["Si", 0.5, 0.8333, 0.4247], ["Si", 0.5, 0.3333, 0.4247], ["Si", 0.6667, 0.6667, 0.4247], ["Si", 0.8333, 0.0, 0.4247], ["Si", 0.6667, 0.1667, 0.4247], ["Si", 0.8333, 0.5, 0.4247], ["Si", 0.0, 0.8333, 0.4247], ["Si", 0.0, 0.3333, 0.4247], ["C", 1.0, 0.5, 0.4114], ["C", 0.1667, 0.8333, 0.4114], ["C", 0.0, 0.0, 0.4114], ["C", 0.1667, 0.3333, 0.4114], ["C", 0.3333, 0.6667, 0.4114], ["C", 0.3333, 0.1667, 0.4114], ["C", 0.5, 0.5, 0.4114], ["C", 0.6667, 0.8333, 0.4114], ["C", 0.5, 1.0, 0.4114], ["C", 0.6667, 0.3333, 0.4114], ["C", 0.8333, 0.6667, 0.4114], ["C", 0.8333, 0.1667, 0.4114], ["Si", 1.0, 0.5, 0.3709], ["Si", 0.1667, 0.8333, 0.3709], ["Si", 0.0, 0.0, 0.3709], ["Si", 0.1667, 0.3333, 0.3709], ["Si", 0.3333, 0.6667, 0.3709], ["Si", 0.3333, 0.1667, 0.3709], ["Si", 0.5, 0.5, 0.3709], ["Si", 0.6667, 0.8333, 0.3709], ["Si", 0.5, 1.0, 0.3709], ["Si", 0.6667, 0.3333, 0.3709], ["Si", 0.8333, 0.6667, 0.3709], ["Si", 0.8333, 0.1667, 0.3709], ["C", 0.1667, 0.6667, 0.3574], ["C", 0.3333, 0.0, 0.3574], ["C", 0.1667, 0.1667, 0.3574], ["C", 0.3333, 0.5, 0.3574], ["C", 0.5, 0.8333, 0.3574], ["C", 0.5, 0.3333, 0.3574], ["C", 0.6667, 0.6667, 0.3574], ["C", 0.8333, 0.0, 0.3574], ["C", 0.6667, 0.1667, 0.3574], ["C", 0.8333, 0.5, 0.3574], ["C", 0.0, 0.8333, 0.3574], ["C", 0.0, 0.3333, 0.3574], ["H", 0.1667, 0.6667, 0.3345], ["H", 0.3333, 0.0, 0.3345], ["H", 0.1667, 0.1667, 0.3345], ["H", 0.3333, 0.5, 0.3345], ["H", 0.5, 0.8333, 0.3345], ["H", 0.5, 0.3333, 0.3345], ["H", 0.6667, 0.6667, 0.3345], ["H", 0.8333, 0.0, 0.3345], ["H", 0.6667, 0.1667, 0.3345], ["H", 0.8333, 0.5, 0.3345], ["H", 0.0, 0.8333, 0.3345], ["H", 0.0, 0.3333, 0.3345], ["Si", 0.9965, 0.5047, 0.9975], ["Si", 0.1652, 0.8393, 0.9986], ["Si", 0.9985, 0.9991, 0.0014], ["Si", 0.1675, 0.3327, 0.9991], ["Si", 0.3354, 0.6692, 1.0], ["Si", 0.3389, 0.1684, 0.0015], ["Si", 0.4981, 0.4971, 0.9998], ["Si", 0.667, 0.836, 0.0009], ["Si", 0.5036, 0.9993, 0.9992], ["Si", 0.6678, 0.3326, 0.0004], ["Si", 0.8309, 0.6656, 0.0011], ["Si", 0.8321, 0.1675, 0.9991], ["C", 0.1667, 0.67, 0.0113], ["C", 0.3358, 0.9996, 0.0128], ["C", 0.1681, 0.1671, 0.0134], ["C", 0.3321, 0.5001, 0.0129], ["C", 0.4997, 0.8338, 0.0142], ["C", 0.5033, 0.3353, 0.0143], ["C", 0.6639, 0.6663, 0.0131], ["C", 0.8339, 0.0029, 0.0136], ["C", 0.6667, 0.1661, 0.0136], ["C", 0.8321, 0.4996, 0.0139], ["C", 0.9986, 0.8328, 0.014], ["C", 0.001, 0.3362, 0.0112], ["Si", 0.1664, 0.6673, 0.0529], ["Si", 0.3339, 0.9995, 0.0535], ["Si", 0.1669, 0.167, 0.0539], ["Si", 0.333, 0.5, 0.0536], ["Si", 0.4997, 0.8336, 0.0541], ["Si", 0.5011, 0.334, 0.0542], ["Si", 0.6658, 0.6663, 0.0537], ["Si", 0.8333, 0.0008, 0.0539], ["Si", 0.6665, 0.1664, 0.0538], ["Si", 0.8332, 0.4997, 0.0539], ["Si", 1.0, 0.8331, 0.0541], ["Si", 0.0002, 0.3342, 0.0529], ["C", 0.1667, 0.5, 0.0672], ["C", 0.3333, 0.8333, 0.0672], ["C", 0.1667, 1.0, 0.0672], ["C", 0.3333, 0.3333, 0.0672], ["C", 0.5, 0.6667, 0.0672], ["C", 0.5, 0.1667, 0.0672], ["C", 0.6667, 0.5, 0.0672], ["C", 0.8333, 0.8333, 0.0672], ["C", 0.6667, 1.0, 0.0672], ["C", 0.8333, 0.3333, 0.0672], ["C", 0.0, 0.6667, 0.0672], ["C", 0.0, 0.1667, 0.0672], ["Si", 0.1667, 0.5, 0.1077], ["Si", 0.3333, 0.8333, 0.1077], ["Si", 0.1667, 1.0, 0.1077], ["Si", 0.3333, 0.3333, 0.1077], ["Si", 0.5, 0.6667, 0.1077], ["Si", 0.5, 0.1667, 0.1077], ["Si", 0.6667, 0.5, 0.1077], ["Si", 0.8333, 0.8333, 0.1077], ["Si", 0.6667, 1.0, 0.1077], ["Si", 0.8333, 0.3333, 0.1077], ["Si", 0.0, 0.6667, 0.1077], ["Si", 0.0, 0.1667, 0.1077], ["C", 0.1667, 0.6667, 0.1212], ["C", 0.3333, 0.0, 0.1212], ["C", 0.1667, 0.1667, 0.1212], ["C", 0.3333, 0.5, 0.1212], ["C", 0.5, 0.8333, 0.1212], ["C", 0.5, 0.3333, 0.1212], ["C", 0.6667, 0.6667, 0.1212], ["C", 0.8333, 0.0, 0.1212], ["C", 0.6667, 0.1667, 0.1212], ["C", 0.8333, 0.5, 0.1212], ["C", 0.0, 0.8333, 0.1212], ["C", 0.0, 0.3333, 0.1212], ["Si", 0.1667, 0.6667, 0.1616], ["Si", 0.3333, 0.0, 0.1616], ["Si", 0.1667, 0.1667, 0.1616], ["Si", 0.3333, 0.5, 0.1616], ["Si", 0.5, 0.8333, 0.1616], ["Si", 0.5, 0.3333, 0.1616], ["Si", 0.6667, 0.6667, 0.1616], ["Si", 0.8333, 0.0, 0.1616], ["Si", 0.6667, 0.1667, 0.1616], ["Si", 0.8333, 0.5, 0.1616], ["Si", 0.0, 0.8333, 0.1616], ["Si", 0.0, 0.3333, 0.1616], ["C", 1.0, 0.5, 0.175], ["C", 0.1667, 0.8333, 0.175], ["C", 0.0, 0.0, 0.175], ["C", 0.1667, 0.3333, 0.175], ["C", 0.3333, 0.6667, 0.175], ["C", 0.3333, 0.1667, 0.175], ["C", 0.5, 0.5, 0.175], ["C", 0.6667, 0.8333, 0.175], ["C", 0.5, 1.0, 0.175], ["C", 0.6667, 0.3333, 0.175], ["C", 0.8333, 0.6667, 0.175], ["C", 0.8333, 0.1667, 0.175], ["Si", 1.0, 0.5, 0.2155], ["Si", 0.1667, 0.8333, 0.2155], ["Si", 0.0, 0.0, 0.2155], ["Si", 0.1667, 0.3333, 0.2155], ["Si", 0.3333, 0.6667, 0.2155], ["Si", 0.3333, 0.1667, 0.2155], ["Si", 0.5, 0.5, 0.2155], ["Si", 0.6667, 0.8333, 0.2155], ["Si", 0.5, 1.0, 0.2155], ["Si", 0.6667, 0.3333, 0.2155], ["Si", 0.8333, 0.6667, 0.2155], ["Si", 0.8333, 0.1667, 0.2155], ["C", 0.1667, 0.6667, 0.229], ["C", 0.3333, 0.0, 0.229], ["C", 0.1667, 0.1667, 0.229], ["C", 0.3333, 0.5, 0.229], ["C", 0.5, 0.8333, 0.229], ["C", 0.5, 0.3333, 0.229], ["C", 0.6667, 0.6667, 0.229], ["C", 0.8333, 0.0, 0.229], ["C", 0.6667, 0.1667, 0.229], ["C", 0.8333, 0.5, 0.229], ["C", 0.0, 0.8333, 0.229], ["C", 0.0, 0.3333, 0.229], ["H", 0.1667, 0.6667, 0.2519], ["H", 0.3333, 0.0, 0.2519], ["H", 0.1667, 0.1667, 0.2519], ["H", 0.3333, 0.5, 0.2519], ["H", 0.5, 0.8333, 0.2519], ["H", 0.5, 0.3333, 0.2519], ["H", 0.6667, 0.6667, 0.2519], ["H", 0.8333, 0.0, 0.2519], ["H", 0.6667, 0.1667, 0.2519], ["H", 0.8333, 0.5, 0.2519], ["H", 0.0, 0.8333, 0.2519], ["H", 0.0, 0.3333, 0.2519], ["O", 0.9934, 0.9927, 0.9665], ["O", 0.1005, 0.957, 0.7574], ["Nb", 0.4165, 0.663, 0.8348], ["O", 0.4729, 0.025, 0.6219], ["O", 0.8083, 0.704, 0.8174], ["O", 0.8567, 0.4567, 0.8402], ["O", 0.3582, 0.6842, 0.9644], ["O", 0.9088, 0.9437, 0.9124], ["Nb", 0.5066, 0.818, 0.9401], ["O", 0.8491, 0.1854, 0.6207], ["O", 0.6259, 0.6434, 0.6692], ["O", 0.5206, 0.9953, 0.9638], ["O", 0.5215, 0.1473, 0.9152], ["O", 0.351, 0.6808, 0.6228], ["O", 0.4243, 0.9182, 0.7534], ["O", 0.4354, 0.0215, 0.6775], ["O", 0.3166, 0.1746, 0.6191], ["O", 0.9777, 0.5194, 0.9635], ["O", 0.587, 0.8206, 0.8109], ["O", 0.5866, 0.7302, 0.9159], ["O", 0.6596, 0.8434, 0.9664], ["O", 0.9336, 0.3954, 0.7294], ["O", 0.4747, 0.4684, 0.9652], ["Nb", 0.493, 0.7031, 0.6515], ["Nb", 0.7487, 0.8947, 0.8906], ["O", 0.9749, 0.001, 0.7212], ["O", 0.7485, 0.1572, 0.8097], ["O", 0.3578, 0.5518, 0.7987], ["O", 0.0405, 0.7385, 0.8556], ["O", 0.2281, 0.5092, 0.7376], ["Nb", 0.7874, 0.638, 0.6615], ["O", 0.3874, 0.2372, 0.6671], ["O", 0.2317, 0.8741, 0.8039], ["Nb", 0.2841, 0.9694, 0.7663], ["O", 0.8334, 0.9696, 0.6724], ["O", 0.4662, 0.422, 0.7573], ["O", 0.5767, 0.7421, 0.8649], ["O", 0.9877, 0.0162, 0.6209], ["O", 0.352, 0.5117, 0.6683], ["Al", 0.5456, 0.3188, 0.7693], ["O", 0.1863, 0.8739, 0.6227], ["O", 0.9891, 0.7311, 0.9186], ["O", 0.4286, 0.8636, 0.8523], ["O", 0.4007, 0.4149, 0.9085], ["O", 0.8617, 0.1197, 0.7457], ["O", 0.8144, 0.0019, 0.855], ["Nb", 0.8327, 0.6326, 0.8483], ["O", 0.8229, 0.3628, 0.9178], ["Nb", 0.4573, 0.0085, 0.8851], ["O", 0.153, 0.2481, 0.7684], ["O", 0.383, 0.1532, 0.7766], ["O", 0.9082, 0.7573, 0.6891], ["O", 0.7036, 0.3383, 0.622], ["O", 0.0552, 0.7097, 0.7269], ["Al", 0.7765, 0.2297, 0.738], ["O", 0.8238, 0.6604, 0.9663], ["O", 0.2946, 0.7331, 0.7057], ["O", 0.3944, 0.8481, 0.9115], ["O", 0.6282, 0.4725, 0.8594], ["Nb", 0.6978, 0.1985, 0.9367], ["O", 0.1599, 0.3217, 0.6205], ["O", 0.7824, 0.7271, 0.8784], ["O", 0.1838, 0.3259, 0.9634], ["O", 0.156, 0.8679, 0.9642], ["O", 0.6606, 0.8108, 0.7283], ["Nb", 0.3138, 0.3412, 0.6496], ["O", 0.6732, 0.3252, 0.9648], ["Nb", 0.0611, 0.9292, 0.9356], ["O", 0.2855, 0.9786, 0.8701], ["O", 0.9029, 1.0, 0.7917], ["Nb", 0.0905, 0.5585, 0.7144], ["Nb", 0.954, 0.1249, 0.6497], ["O", 0.6001, 0.1623, 0.8597], ["Nb", 0.0768, 0.8939, 0.7119], ["O", 0.3577, 0.1832, 0.9668], ["Al", 0.0041, 0.0747, 0.7588], ["Nb", 0.5592, 0.5598, 0.884], ["Nb", 0.772, 0.9748, 0.7125], ["Nb", 0.3269, 0.309, 0.9422], ["O", 0.9978, 0.4918, 0.621], ["O", 0.6872, 0.5254, 0.9157], ["O", 0.644, 0.8163, 0.6225], ["Nb", 0.6986, 0.2854, 0.8293], ["O", 0.1616, 0.9607, 0.6754], ["O", 0.5307, 0.8395, 0.6785], ["O", 0.6619, 0.2812, 0.752], ["O", 0.2847, 0.9787, 0.7223], ["O", 0.7651, 0.4584, 0.6714], ["Nb", 0.8493, 0.5564, 0.9351], ["Nb", 0.3258, 0.0365, 0.6482], ["O", 0.838, 0.6728, 0.6223], ["O", 0.0354, 0.5206, 0.677], ["Nb", 0.4353, 0.9185, 0.7109], ["O", 0.677, 0.0123, 0.9112], ["O", 0.8188, 0.1706, 0.9641], ["Nb", 0.7618, 0.9861, 0.8155], ["O", 0.8753, 0.2384, 0.671], ["O", 0.4745, 0.4872, 0.622], ["O", 0.127, 0.2159, 0.6694], ["O", 0.6571, 0.073, 0.7145], ["Nb", 0.8627, 0.3768, 0.6496], ["O", 0.2023, 0.1082, 0.9227], ["Nb", 0.2267, 0.8142, 0.8412], ["O", 0.2227, 0.6358, 0.8362], ["O", 0.3903, 0.5057, 0.8562], ["O", 0.6019, 0.3427, 0.8058], ["Nb", 0.3022, 0.4369, 0.7649]]}, "structure_after_r2scan": {"lattice_angstrom": [[9.228, 5.328, 0.0], [-9.228, 5.328, 0.0], [0.0, 0.0, 46.737]], "sites_fractional": [["Si", 0.0016, 0.5005, 0.5858], ["Si", 0.1704, 0.8409, 0.5879], ["Si", 0.9983, 0.0015, 0.5855], ["Si", 0.1658, 0.3325, 0.5857], ["Si", 0.3355, 0.669, 0.5877], ["Si", 0.3301, 0.1669, 0.5842], ["Si", 0.4964, 0.4969, 0.5868], ["Si", 0.6626, 0.8305, 0.5872], ["Si", 0.496, 0.0048, 0.5872], ["Si", 0.6723, 0.3326, 0.5872], ["Si", 0.8344, 0.6675, 0.5865], ["Si", 0.8345, 0.1678, 0.5854], ["C", 0.1684, 0.6703, 0.5748], ["C", 0.3321, 0.0019, 0.5718], ["C", 0.1643, 0.1669, 0.5716], ["C", 0.3326, 0.5012, 0.5731], ["C", 0.4992, 0.8367, 0.574], ["C", 0.503, 0.3335, 0.5738], ["C", 0.6654, 0.6649, 0.5738], ["C", 0.8298, 0.998, 0.5732], ["C", 0.6667, 0.1659, 0.5731], ["C", 0.835, 0.5017, 0.5731], ["C", 0.0006, 0.8346, 0.5738], ["C", 0.0009, 0.3345, 0.5723], ["Si", 0.1673, 0.6677, 0.5333], ["Si", 0.3329, 0.9998, 0.5322], ["Si", 0.1659, 0.1665, 0.5319], ["Si", 0.3331, 0.5004, 0.5327], ["Si", 0.4999, 0.8342, 0.5331], ["Si", 0.5012, 0.3335, 0.5328], ["Si", 0.6662, 0.6661, 0.533], ["Si", 0.832, 0.9992, 0.5326], ["Si", 0.6662, 0.1661, 0.5327], ["Si", 0.8334, 0.5001, 0.5327], ["Si", 0.0005, 0.8336, 0.5329], ["Si", 0.0004, 0.3336, 0.5322], ["C", 0.1667, 0.5, 0.5191], ["C", 0.3333, 0.8333, 0.5191], ["C", 0.1667, 1.0, 0.5191], ["C", 0.3333, 0.3333, 0.5191], ["C", 0.5, 0.6667, 0.5191], ["C", 0.5, 0.1667, 0.5191], ["C", 0.6667, 0.5, 0.5191], ["C", 0.8333, 0.8333, 0.5191], ["C", 0.6667, 1.0, 0.5191], ["C", 0.8333, 0.3333, 0.5191], ["C", 0.0, 0.6667, 0.5191], ["C", 0.0, 0.1667, 0.5191], ["Si", 0.1667, 0.5, 0.4786], ["Si", 0.3333, 0.8333, 0.4786], ["Si", 0.1667, 1.0, 0.4786], ["Si", 0.3333, 0.3333, 0.4786], ["Si", 0.5, 0.6667, 0.4786], ["Si", 0.5, 0.1667, 0.4786], ["Si", 0.6667, 0.5, 0.4786], ["Si", 0.8333, 0.8333, 0.4786], ["Si", 0.6667, 1.0, 0.4786], ["Si", 0.8333, 0.3333, 0.4786], ["Si", 0.0, 0.6667, 0.4786], ["Si", 0.0, 0.1667, 0.4786], ["C", 0.1667, 0.6667, 0.4651], ["C", 0.3333, 0.0, 0.4651], ["C", 0.1667, 0.1667, 0.4651], ["C", 0.3333, 0.5, 0.4651], ["C", 0.5, 0.8333, 0.4651], ["C", 0.5, 0.3333, 0.4651], ["C", 0.6667, 0.6667, 0.4651], ["C", 0.8333, 0.0, 0.4651], ["C", 0.6667, 0.1667, 0.4651], ["C", 0.8333, 0.5, 0.4651], ["C", 0.0, 0.8333, 0.4651], ["C", 0.0, 0.3333, 0.4651], ["Si", 0.1667, 0.6667, 0.4247], ["Si", 0.3333, 0.0, 0.4247], ["Si", 0.1667, 0.1667, 0.4247], ["Si", 0.3333, 0.5, 0.4247], ["Si", 0.5, 0.8333, 0.4247], ["Si", 0.5, 0.3333, 0.4247], ["Si", 0.6667, 0.6667, 0.4247], ["Si", 0.8333, 0.0, 0.4247], ["Si", 0.6667, 0.1667, 0.4247], ["Si", 0.8333, 0.5, 0.4247], ["Si", 0.0, 0.8333, 0.4247], ["Si", 0.0, 0.3333, 0.4247], ["C", 1.0, 0.5, 0.4114], ["C", 0.1667, 0.8333, 0.4114], ["C", 0.0, 0.0, 0.4114], ["C", 0.1667, 0.3333, 0.4114], ["C", 0.3333, 0.6667, 0.4114], ["C", 0.3333, 0.1667, 0.4114], ["C", 0.5, 0.5, 0.4114], ["C", 0.6667, 0.8333, 0.4114], ["C", 0.5, 1.0, 0.4114], ["C", 0.6667, 0.3333, 0.4114], ["C", 0.8333, 0.6667, 0.4114], ["C", 0.8333, 0.1667, 0.4114], ["Si", 1.0, 0.5, 0.3709], ["Si", 0.1667, 0.8333, 0.3709], ["Si", 0.0, 0.0, 0.3709], ["Si", 0.1667, 0.3333, 0.3709], ["Si", 0.3333, 0.6667, 0.3709], ["Si", 0.3333, 0.1667, 0.3709], ["Si", 0.5, 0.5, 0.3709], ["Si", 0.6667, 0.8333, 0.3709], ["Si", 0.5, 1.0, 0.3709], ["Si", 0.6667, 0.3333, 0.3709], ["Si", 0.8333, 0.6667, 0.3709], ["Si", 0.8333, 0.1667, 0.3709], ["C", 0.1667, 0.6667, 0.3574], ["C", 0.3333, 0.0, 0.3574], ["C", 0.1667, 0.1667, 0.3574], ["C", 0.3333, 0.5, 0.3574], ["C", 0.5, 0.8333, 0.3574], ["C", 0.5, 0.3333, 0.3574], ["C", 0.6667, 0.6667, 0.3574], ["C", 0.8333, 0.0, 0.3574], ["C", 0.6667, 0.1667, 0.3574], ["C", 0.8333, 0.5, 0.3574], ["C", 0.0, 0.8333, 0.3574], ["C", 0.0, 0.3333, 0.3574], ["H", 0.1667, 0.6667, 0.3345], ["H", 0.3333, 0.0, 0.3345], ["H", 0.1667, 0.1667, 0.3345], ["H", 0.3333, 0.5, 0.3345], ["H", 0.5, 0.8333, 0.3345], ["H", 0.5, 0.3333, 0.3345], ["H", 0.6667, 0.6667, 0.3345], ["H", 0.8333, 0.0, 0.3345], ["H", 0.6667, 0.1667, 0.3345], ["H", 0.8333, 0.5, 0.3345], ["H", 0.0, 0.8333, 0.3345], ["H", 0.0, 0.3333, 0.3345], ["Si", 0.9966, 0.5019, 0.9978], ["Si", 0.1652, 0.8369, 0.9989], ["Si", 0.9981, 0.9968, 0.0013], ["Si", 0.1667, 0.3302, 0.9993], ["Si", 0.3352, 0.667, 0.0001], ["Si", 0.3381, 0.166, 0.0015], ["Si", 0.4974, 0.4948, 0.9999], ["Si", 0.667, 0.8336, 0.0008], ["Si", 0.5033, 0.9971, 0.9992], ["Si", 0.6674, 0.33, 0.0003], ["Si", 0.8307, 0.6633, 0.0009], ["Si", 0.8323, 0.165, 0.9993], ["C", 0.1667, 0.6679, 0.0114], ["C", 0.3358, 0.9979, 0.0128], ["C", 0.1677, 0.1649, 0.0134], ["C", 0.3317, 0.4983, 0.0128], ["C", 0.4998, 0.8319, 0.0141], ["C", 0.503, 0.3332, 0.0141], ["C", 0.6639, 0.6641, 0.0129], ["C", 0.8338, 0.0006, 0.0136], ["C", 0.6665, 0.1642, 0.0135], ["C", 0.8318, 0.4976, 0.0138], ["C", 0.9981, 0.8307, 0.0139], ["C", 0.0007, 0.3341, 0.0113], ["Si", 0.1664, 0.667, 0.053], ["Si", 0.334, 0.9992, 0.0536], ["Si", 0.1667, 0.1664, 0.0539], ["Si", 0.3328, 0.4996, 0.0536], ["Si", 0.4997, 0.8333, 0.054], ["Si", 0.5011, 0.3337, 0.0541], ["Si", 0.6657, 0.6658, 0.0537], ["Si", 0.8332, 0.0003, 0.0539], ["Si", 0.6664, 0.166, 0.0538], ["Si", 0.8329, 0.4993, 0.0538], ["Si", 0.9997, 0.8326, 0.054], ["Si", 0.0002, 0.3337, 0.053], ["C", 0.1667, 0.5, 0.0672], ["C", 0.3333, 0.8333, 0.0672], ["C", 0.1667, 1.0, 0.0672], ["C", 0.3333, 0.3333, 0.0672], ["C", 0.5, 0.6667, 0.0672], ["C", 0.5, 0.1667, 0.0672], ["C", 0.6667, 0.5, 0.0672], ["C", 0.8333, 0.8333, 0.0672], ["C", 0.6667, 1.0, 0.0672], ["C", 0.8333, 0.3333, 0.0672], ["C", 0.0, 0.6667, 0.0672], ["C", 0.0, 0.1667, 0.0672], ["Si", 0.1667, 0.5, 0.1077], ["Si", 0.3333, 0.8333, 0.1077], ["Si", 0.1667, 1.0, 0.1077], ["Si", 0.3333, 0.3333, 0.1077], ["Si", 0.5, 0.6667, 0.1077], ["Si", 0.5, 0.1667, 0.1077], ["Si", 0.6667, 0.5, 0.1077], ["Si", 0.8333, 0.8333, 0.1077], ["Si", 0.6667, 1.0, 0.1077], ["Si", 0.8333, 0.3333, 0.1077], ["Si", 0.0, 0.6667, 0.1077], ["Si", 0.0, 0.1667, 0.1077], ["C", 0.1667, 0.6667, 0.1212], ["C", 0.3333, 0.0, 0.1212], ["C", 0.1667, 0.1667, 0.1212], ["C", 0.3333, 0.5, 0.1212], ["C", 0.5, 0.8333, 0.1212], ["C", 0.5, 0.3333, 0.1212], ["C", 0.6667, 0.6667, 0.1212], ["C", 0.8333, 0.0, 0.1212], ["C", 0.6667, 0.1667, 0.1212], ["C", 0.8333, 0.5, 0.1212], ["C", 0.0, 0.8333, 0.1212], ["C", 0.0, 0.3333, 0.1212], ["Si", 0.1667, 0.6667, 0.1616], ["Si", 0.3333, 0.0, 0.1616], ["Si", 0.1667, 0.1667, 0.1616], ["Si", 0.3333, 0.5, 0.1616], ["Si", 0.5, 0.8333, 0.1616], ["Si", 0.5, 0.3333, 0.1616], ["Si", 0.6667, 0.6667, 0.1616], ["Si", 0.8333, 0.0, 0.1616], ["Si", 0.6667, 0.1667, 0.1616], ["Si", 0.8333, 0.5, 0.1616], ["Si", 0.0, 0.8333, 0.1616], ["Si", 0.0, 0.3333, 0.1616], ["C", 1.0, 0.5, 0.175], ["C", 0.1667, 0.8333, 0.175], ["C", 0.0, 0.0, 0.175], ["C", 0.1667, 0.3333, 0.175], ["C", 0.3333, 0.6667, 0.175], ["C", 0.3333, 0.1667, 0.175], ["C", 0.5, 0.5, 0.175], ["C", 0.6667, 0.8333, 0.175], ["C", 0.5, 1.0, 0.175], ["C", 0.6667, 0.3333, 0.175], ["C", 0.8333, 0.6667, 0.175], ["C", 0.8333, 0.1667, 0.175], ["Si", 1.0, 0.5, 0.2155], ["Si", 0.1667, 0.8333, 0.2155], ["Si", 0.0, 0.0, 0.2155], ["Si", 0.1667, 0.3333, 0.2155], ["Si", 0.3333, 0.6667, 0.2155], ["Si", 0.3333, 0.1667, 0.2155], ["Si", 0.5, 0.5, 0.2155], ["Si", 0.6667, 0.8333, 0.2155], ["Si", 0.5, 1.0, 0.2155], ["Si", 0.6667, 0.3333, 0.2155], ["Si", 0.8333, 0.6667, 0.2155], ["Si", 0.8333, 0.1667, 0.2155], ["C", 0.1667, 0.6667, 0.229], ["C", 0.3333, 0.0, 0.229], ["C", 0.1667, 0.1667, 0.229], ["C", 0.3333, 0.5, 0.229], ["C", 0.5, 0.8333, 0.229], ["C", 0.5, 0.3333, 0.229], ["C", 0.6667, 0.6667, 0.229], ["C", 0.8333, 0.0, 0.229], ["C", 0.6667, 0.1667, 0.229], ["C", 0.8333, 0.5, 0.229], ["C", 0.0, 0.8333, 0.229], ["C", 0.0, 0.3333, 0.229], ["H", 0.1667, 0.6667, 0.2519], ["H", 0.3333, 0.0, 0.2519], ["H", 0.1667, 0.1667, 0.2519], ["H", 0.3333, 0.5, 0.2519], ["H", 0.5, 0.8333, 0.2519], ["H", 0.5, 0.3333, 0.2519], ["H", 0.6667, 0.6667, 0.2519], ["H", 0.8333, 0.0, 0.2519], ["H", 0.6667, 0.1667, 0.2519], ["H", 0.8333, 0.5, 0.2519], ["H", 0.0, 0.8333, 0.2519], ["H", 0.0, 0.3333, 0.2519], ["O", 0.9931, 0.9891, 0.9663], ["O", 0.1095, 0.9415, 0.7567], ["Nb", 0.4201, 0.6436, 0.834], ["O", 0.4769, 0.0235, 0.6215], ["O", 0.8152, 0.6927, 0.819], ["O", 0.8575, 0.4409, 0.8417], ["O", 0.3568, 0.6798, 0.9645], ["O", 0.9062, 0.9314, 0.9123], ["Nb", 0.5065, 0.8119, 0.9405], ["O", 0.85, 0.181, 0.6207], ["O", 0.6311, 0.6318, 0.6681], ["O", 0.5215, 0.9918, 0.9637], ["O", 0.5226, 0.1378, 0.9145], ["O", 0.3537, 0.6767, 0.6229], ["O", 0.4309, 0.8989, 0.7526], ["O", 0.4401, 0.0089, 0.6767], ["O", 0.316, 0.1689, 0.6191], ["O", 0.9778, 0.5131, 0.9637], ["O", 0.5933, 0.8062, 0.8108], ["O", 0.5837, 0.7214, 0.9161], ["O", 0.6608, 0.8388, 0.9662], ["O", 0.9454, 0.3798, 0.7288], ["O", 0.4725, 0.4651, 0.965], ["Nb", 0.497, 0.693, 0.6504], ["Nb", 0.7459, 0.8813, 0.8909], ["O", 0.9807, 0.9846, 0.7211], ["O", 0.7628, 0.1432, 0.8101], ["O", 0.3652, 0.5337, 0.7981], ["O", 0.0464, 0.7215, 0.8557], ["O", 0.2422, 0.4928, 0.7363], ["Nb", 0.7943, 0.6294, 0.6612], ["O", 0.3952, 0.2328, 0.6666], ["O", 0.2391, 0.8568, 0.8036], ["Nb", 0.2929, 0.9509, 0.7656], ["O", 0.8408, 0.9587, 0.6717], ["O", 0.4754, 0.4036, 0.7561], ["O", 0.5785, 0.7234, 0.8647], ["O", 0.99, 0.0122, 0.6204], ["O", 0.3558, 0.5045, 0.6684], ["Al", 0.5555, 0.3017, 0.7683], ["O", 0.1894, 0.8703, 0.6226], ["O", 0.9893, 0.72, 0.9189], ["O", 0.432, 0.8487, 0.8528], ["O", 0.3968, 0.4029, 0.9085], ["O", 0.869, 0.1023, 0.7456], ["O", 0.8166, 0.9815, 0.8549], ["Nb", 0.8383, 0.6204, 0.8498], ["O", 0.8246, 0.3536, 0.9181], ["Nb", 0.4591, 0.9983, 0.8848], ["O", 0.1625, 0.2322, 0.7677], ["O", 0.3946, 0.135, 0.7757], ["O", 0.914, 0.7478, 0.689], ["O", 0.7023, 0.3319, 0.6218], ["O", 0.0644, 0.6956, 0.7256], ["Al", 0.788, 0.2133, 0.7373], ["O", 0.8247, 0.6562, 0.966], ["O", 0.3022, 0.7199, 0.7046], ["O", 0.3938, 0.8388, 0.9116], ["O", 0.6286, 0.46, 0.8596], ["Nb", 0.6977, 0.191, 0.9371], ["O", 0.1631, 0.3191, 0.6207], ["O", 0.7842, 0.7137, 0.8793], ["O", 0.1807, 0.3212, 0.9634], ["O", 0.1572, 0.863, 0.9644], ["O", 0.6712, 0.7892, 0.7276], ["Nb", 0.317, 0.3348, 0.6494], ["O", 0.673, 0.3199, 0.9646], ["Nb", 0.0598, 0.9207, 0.9362], ["O", 0.2892, 0.9667, 0.8691], ["O", 0.9109, 0.9823, 0.7915], ["Nb", 0.1004, 0.5424, 0.7133], ["Nb", 0.9574, 0.1177, 0.6496], ["O", 0.602, 0.1477, 0.8587], ["Nb", 0.0852, 0.8791, 0.7117], ["O", 0.3572, 0.1793, 0.9667], ["Al", 0.0118, 0.0583, 0.7585], ["Nb", 0.5604, 0.5442, 0.8845], ["Nb", 0.7784, 0.9546, 0.712], ["Nb", 0.3254, 0.3051, 0.943], ["O", 0.9982, 0.4884, 0.6211], ["O", 0.6845, 0.5107, 0.9161], ["O", 0.6471, 0.8119, 0.6222], ["Nb", 0.7075, 0.2698, 0.8288], ["O", 0.1692, 0.952, 0.6756], ["O", 0.5409, 0.8284, 0.6783], ["O", 0.674, 0.2644, 0.7517], ["O", 0.2943, 0.9642, 0.7219], ["O", 0.7737, 0.45, 0.6711], ["Nb", 0.8501, 0.5473, 0.9357], ["Nb", 0.3315, 0.031, 0.6477], ["O", 0.8403, 0.6678, 0.622], ["O", 0.0441, 0.5065, 0.6764], ["Nb", 0.4432, 0.905, 0.7096], ["O", 0.6775, 0.0035, 0.9114], ["O", 0.8193, 0.1651, 0.9642], ["Nb", 0.7702, 0.9689, 0.8152], ["O", 0.8768, 0.2281, 0.6709], ["O", 0.4756, 0.4848, 0.6219], ["O", 0.1314, 0.2069, 0.6693], ["O", 0.6647, 0.0545, 0.7146], ["Nb", 0.862, 0.3639, 0.6482], ["O", 0.1995, 0.0961, 0.923], ["Nb", 0.2322, 0.798, 0.8409], ["O", 0.2282, 0.6196, 0.8356], ["O", 0.3907, 0.4872, 0.8556], ["O", 0.6119, 0.3271, 0.8051], ["Nb", 0.3125, 0.4198, 0.7638]]}, "definitions": "The barrier for holes is the channel's valence edge less the insulator's, and that for electrons is the insulator's conduction edge less the channel's. By our own rule, the glass's valence edge passes over one filled level for every 20 anions, which in oxides usually puts it 0.2 to 0.7 eV under the highest, and with nitrogen can put it further. Its conduction edge passes over up to as many empty levels that are spread over fewer than ten atoms.", "run_times": ["r²SCAN and HSE06 on the channel's crystal (8 atoms): 8 s on 16 vCPUs (Intel Xeon).", "melt, quench and vibrations of the glass with PET-MAD, 6 runs (102 atoms): 1,402 to 2,180 s each on 4 vCPUs (AMD EPYC).", "r²SCAN relaxation of the glass in the DFT code, 6 runs (102 atoms): 174 to 1,583 s each on 16 vCPUs (AMD EPYC, Intel Xeon).", "levels of the glass in the DFT code, once with HSE06 and twice with dielectric-dependent PBE0, 6 runs (102 atoms): 289 to 652 s each on 16 vCPUs (AMD EPYC, Intel Xeon).", "melt and quench of the insulator on the channel with PET-MAD, 10 runs (275 atoms): 995 to 2,035 s each on 16 vCPUs (AMD EPYC).", "r²SCAN relaxation of the stack in the DFT code, 10 runs (371 atoms): 245 to 726 s each on 16 vCPUs (AMD EPYC, Intel Xeon)."]}